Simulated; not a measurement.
{"formula": "Ba2MgWO6", "space_group": "Fm-3m", "property": "the gap and the moments in HISS, a hybrid with two range separations", "method": {"name": "a middle-range hybrid, starting from the crystal as relaxed in r²SCAN", "program": "dft", "run_in": "HISS", "in_general": "HISS has exact exchange only at middle range (Lucero et al., 2012). Spin–orbit coupling and zero-point motion are left out. Allowing for those, in our tests it usually beat HSE06 in main-group semiconductors above 1.5 eV (tetrahedral ones mostly within 0.3), copper and silver halides, and wide-gap ionic crystals, though there it stays too narrow. Narrower gaps were too wide, and transition-metal oxides' by up to 3 eV. The DFT code gives the levels and the moments, and our own scripts find the band edges among them.", "caveats": ["The authors of HISS fitted its three parameters partly to the band gaps of a small set of solids, and this crystal may have been among them."]}, "notes": ["The DFT code calculated the crystal as relaxed in r²SCAN, with no atom moved, in HISS, which has exact exchange only at middle range, on PBE: at most 36%, where two electrons are 0.8 Å apart, and none where they meet or are far apart."], "structure": {"cell": {"a": 8.113}, "sites": [["Ba", "8c", 0.25, 0.25, 0.25], ["Mg", "4a", 0, 0, 0], ["W", "4b", 0.5, 0.5, 0.5], ["O", "24e", 0.262, 0, 0]], "relaxed_in": "r²SCAN", "starting_structure": "a measured one from the Crystallography Open Database"}, "values": {"band_gap_by_HISS_in_eV": 5.03, "excess_of_the_least_direct_gap_over_the_band_gap_by_HISS_in_eV": 0.05}, "notes_on_the_results": {"notes": ["Band gap (HISS): 5.03 eV, indirect, from Γ to X. The least direct gap is 5.08 eV, at X. r²SCAN's own gap is 3.33 eV, and its least direct gap is 3.38 eV."]}, "run_times": {"this_calculation": ["HISS single point (10 atoms, 4×4×4 k-mesh): 14 s on 16 vCPUs (Intel Xeon)."]}}